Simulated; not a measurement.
{"formula": "SrIrO4", "space_group": "Pbcm", "property": "electronic permittivity and Born charges", "method": {"name": "HSE06 perturbation theory, with the ions held, on the structure from r²SCAN, in its magnetic order", "program": "dft", "known_error": "In our tests of HSE06 on 15 magnetic insulators, beside four in which it gave no value or didn't finish, the electronic permittivity was typically 6% from the measured one, and no crystal's mean error was much over 10%, except in two compounds of Eu, whose values were 20 and 51% too high, but no tested crystal had a moment on a 4d or 5d metal."}, "notes": ["HSE06, or a U, can also open a gap in a crystal that is really a metal, and an insulator's response then doesn't apply to it.", "The indices and the reflectance, at normal incidence, hold well below the gap and above the vibrations, and the polarisability is by Clausius and Mossotti's relation. A single permittivity is a mean over directions, and the single index and the reflectance follow from the mean electronic permittivity. The principal indices are listed lowest first, and the birefringence is their spread.", "Tensors have x along a and y in the plane of a and b, and a Born tensor is that of the atom at its site's listed position, with a row for each direction of the field. An element's sites are numbered in the structure's order.", "The structure's stability wasn't tested in HSE06.", "The remaining notes are on the crystal's structure and ground state.", "A non-collinear magnetic order, of which none was calculated, may be lower.", "The ground state's band edges weren't searched for again with spin–orbit coupling, so its gap with that may be too wide. The ground state's two gaps alone don't show whether spin–orbit coupling has inverted the bands.", "Without a U, r²SCAN can turn an insulating oxide or halide with moments into a metal.", "The magnetic orders were compared without spin–orbit coupling, which is strong on Ir, and can change which is lowest.", "r²SCAN can give a metal moments that are too large, or that the real one lacks, and can choose the wrong order."], "caution": "Some of these results are doubtful; see the notes after them.", "structure": {"cell": {"a": 5.573, "b": 7.346, "c": 7.357}, "sites": [["Sr", "4d", 0.4783, 0.1868, 0.25], ["Ir", "4a", 0, 0, 0], ["O", "4c", 0.1391, 0.25, 0], ["O", "4d", 0.1157, 0.5266, 0.25], ["O", "8e", 0.3032, 0.5806, 0.5684]], "relaxed_in": "r²SCAN", "starting_structure": "a guess, made by putting other elements into another crystal's structure, and relaxing or resizing it with learned potentials"}, "values": {"electronic_permittivity": 8.97, "refractive_index": 2.99, "principal_refractive_indices": [2.686, 2.941, 3.323], "birefringence": 0.637, "reflectance_below_the_gap": 0.249, "electronic_polarisability_Å3_per_formula_unit": 13.1, "electronic_permittivity_tensor": [[7.22, 0, 0], [0, 8.65, 0], [0, 0, 11.0]], "born_charges_e": [{"site": "Sr", "mean": 3.15, "tensor": [[4.37, 1.41, 0], [0.04, 2.49, 0], [0, 0, 2.59]]}, {"site": "Ir", "mean": 7.65, "tensor": [[4.22, 0.39, 0.05], [1.95, 8.18, -0.11], [-1.84, 0.65, 10.54]]}, {"site": "O1", "mean": -3.11, "tensor": [[-1.42, 0, 0], [0, -5.93, 0.33], [0, -0.35, -1.98]]}, {"site": "O2", "mean": -3.39, "tensor": [[-1.01, 0.1, 0], [0.09, -1.51, 0], [0, 0, -7.65]]}, {"site": "O3", "mean": -2.15, "tensor": [[-3.08, -0.12, -0.4], [-0.78, -1.62, 0.02], [-1.07, -0.28, -1.75]]}]}, "ground_state": {"method": "r²SCAN", "program": "dft", "energy_above_hull_meV_per_atom": 13, "magnetic_order": "antiferromagnetic"}, "notes_on_the_results": {"notes": ["The crystal has no gap in r²SCAN, and a separate run found one of 1.20 eV in HSE06. That gap is without spin–orbit coupling, which could narrow or close it.", "Where the gap without exact exchange is narrow or closed, as it is here, HSE06's electronic permittivity can be far off.", "Spin–orbit coupling may invert the bands, and these values, which leave it out, could then be far off.", "The remaining notes are on the crystal's structure and ground state.", "Against the structure on which the magnetic orders were first compared, the lowest one's relaxation strains the crystal by up to 1.5%."]}, "run_times": {"this_property": ["HSE06 single point (48 atoms, 18 k-points, spin-polarised): 78 s on 16 vCPUs (AMD EPYC).", "HSE06 DFPT permittivity and Born charges with their ground state (48 atoms, 18 k-points, further k-points of its own for the field's response, spin-polarised): 41 min on 32 vCPUs (AMD EPYC).", "Together these used 22 vCPU-hours."]}}